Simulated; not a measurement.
{"formula": "Hf7SiO16", "space_group": "P-1", "property": "spin–orbit splittings at the band edges", "method": {"name": "r²SCAN with spin–orbit coupling", "program": "dft", "known_error": "In our tests on 11 semiconductors with no atom heavier than tellurium, r²SCAN's split-off energies were typically 5% under the measured ones (in Carrier and Wei, arXiv:cond-mat/0403409), while its gaps are usually too narrow, and its spin splittings have had only one test against measurement (Sakano et al., arXiv:1205.3005)."}, "notes": ["The bands, and so the gap, were made self-consistent with spin–orbit coupling, with no atom moved.", "The crystal has an inversion, which with time reversal keeps every level twofold, so no band's spins are split.", "Coordinates of k are in the reciprocal axes of the conventional cell.", "The remaining notes are on the crystal's structure and ground state.", "The gap in r²SCAN is typically 20 to 30% too narrow, by our tests."], "values": {"r²SCAN_gap_without_the_coupling_eV": 4.99, "r²SCAN_gap_with_the_coupling_eV": 4.98, "valence_top_at": "Γ", "conduction_bottom_at": "near k = (−0.25, 0.13, 0.37)", "valence_spin_splitting_meV": 0, "valence_spin_splitting_coefficient_α_eV_Å": 0, "conduction_spin_splitting_meV": 0, "conduction_spin_splitting_coefficient_α_eV_Å": 0}, "structure": {"cell": {"a": 6.778, "b": 7.879, "c": 10.13, "alpha": 91.28, "beta": 91.38, "gamma": 93.54}, "sites": [["Hf", "2i", -0.0001, 0.2681, 0.2424], ["Hf", "2i", 0.0047, 0.7237, 0.2646], ["Hf", "2i", 0.2452, 0.0355, 0.5164], ["Hf", "2i", 0.2501, 0.0372, 0.031], ["Hf", "2i", 0.255, 0.4814, 0.4837], ["Hf", "2i", 0.2563, 0.4997, 0.9712], ["Hf", "2i", 0.4882, 0.7804, 0.2237], ["Si", "2i", 0.4589, 0.7764, 0.7185], ["O", "2i", 0.0316, 0.9142, 0.8969], ["O", "2i", 0.0339, 0.9264, 0.3871], ["O", "2i", 0.0413, 0.4956, 0.6264], ["O", "2i", 0.0408, 0.4816, 0.1231], ["O", "2i", 0.1595, 0.2502, 0.4117], ["O", "2i", 0.2038, 0.2567, 0.895], ["O", "2i", 0.21, 0.8193, 0.1338], ["O", "2i", 0.2302, 0.8334, 0.6469], ["O", "2i", 0.2852, 0.6742, 0.3538], ["O", "2i", 0.2943, 0.254, 0.6405], ["O", "2i", 0.3035, 0.6758, 0.8326], ["O", "2i", 0.3225, 0.2264, 0.1828], ["O", "2i", 0.4518, 1.0078, 0.881], ["O", "2i", 0.4581, 0.0313, 0.3698], ["O", "2i", 0.4688, 0.5764, 0.1047], ["O", "2i", 0.4824, 0.6113, 0.6058]], "relaxed_in": "r²SCAN", "starting_structure": "a calculated one from the Open Quantum Materials Database"}, "ground_state": {"method": "r²SCAN", "program": "dft", "energy_above_hull_meV_per_atom": 97, "magnetic_order": "none"}, "notes_on_the_results": {"notes": ["Without the coupling, neither edge is a threefold level that lies clear of the other bands, so no split-off energy is given."]}, "run_times": {"this_property": ["r²SCAN+SOC single point with band energies (48 atoms, 24 k-points, with a search for the band edges over many further k-points): 94 s on 16 vCPUs (AMD EPYC)."]}}